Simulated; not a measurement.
{"formula": "Bi2Se2S", "space_group": "Pnma", "property": "point defect", "of": {"defect": "Se on S's site"}, "method": {"name": "DD-RSH-CAM supercell at one k-point, with the atoms held where r²SCAN+rVV10 left them after a search in PBEsol, and corrected for its size", "program": "VASP 6.6.1, with our DFT code for the band gap and the permittivities, and pydefect 0.10.1 for the correction"}, "notes": ["Charges from +2 to −2 were calculated, in a supercell of 60 atoms whose images lie 11.4 Å apart. There, at one mean-value k-point, away from Γ, VASP relaxed 16 defect structures with PBEsol, and then, with r²SCAN+rVV10, the best at each charge that the defect held. A relaxation stops, often at its first step in the second functional, once it is predicted to gain under 4 meV more in the first or 8 meV in the second, and that gain is counted. One that runs out of steps may have up to 50 meV left. The size correction (after Kumagai and Oba) uses a static permittivity of 21 to 110 by axis.", "An electron that might trap itself beside it wasn't sought. Only the nearest neighbours are listed, so longer bonds may be left out.", "The remaining notes are on the crystal's structure and ground state.", "Without spin–orbit coupling, the gap in r²SCAN+rVV10 of a compound of Pb, Bi or Po can be far wider than the real one, as it is in PbTe and Bi₂Te₃.", "With spin–orbit coupling a gap in r²SCAN+rVV10 is usually too narrow, so it needn't be nearer the real one than the gap without."], "caution": "Some of these results are doubtful; see the notes after them.", "structure": {"cell": {"a": 11.651, "b": 4.084, "c": 11.366}, "sites": [["Bi", "4c", 0.0131, 0.25, 0.1656], ["Bi", "4c", 0.3387, 0.25, 0.9627], ["Se", "4c", 0.0526, 0.25, 0.6337], ["Se", "4c", 0.2217, 0.25, 0.2994], ["S", "4c", 0.3815, 0.25, 0.5546]], "relaxed_in": "r²SCAN+rVV10", "starting_structure": "a calculated one from the Materials Project"}, "values": {"host_band_gap_eV": 1.47, "stable_charges": null, "transition_levels": [{"charges": "+2/0", "above_valence_band_eV": null, "below_conduction_band_eV": null}]}, "ground_state": {"method": "r²SCAN+rVV10", "program": "our DFT code", "energy_above_hull_meV_per_atom": 9, "magnetic_order": "none"}, "notes_on_the_results": {"notes": ["VASP then ran DD-RSH-CAM on two of the defect's structures and on the perfect cell, with the atoms held. Those are the states that were stable in r²SCAN or might become so, and the hybrid hasn't tested any other charge. The valence-band top is the perfect cell's highest level, moved by r²SCAN's step from its k-point to the true top, and the gap of 1.5 eV is DD-RSH-CAM's by our DFT code. These values leave out spin–orbit coupling, which narrows the ground state's gap by 0.47 eV. DD-RSH-CAM's share of exact exchange falls from 100% at short range to 7% at long range, which is the inverse of the crystal's electronic permittivity, and is half way between at 0.4 Å.", "As the Fermi level rises through the gap, the defect's charge seems to go from +2 to 0. (+2/0) isn't settled: at a charge of +1, its electron might trap itself in so polar a crystal, and no distortion that would trap it was calculated. Whatever that state's energy, the charges +2 and 0 cross 0.36 eV above the valence-band top and 1.11 eV below the conduction-band bottom. The charge of 0 may not be stable at all, since the state at a charge of +1 may lie lower. No negative state was found to be stable in the gap.", "Counting from the valence-band top, the study from r²SCAN+rVV10's energies, in HSE06's gap of 1.5 eV, has (+2/0) unsettled at 0.24 eV.", "At a charge of 0, it has 5 Bi at 2.81 to 3.40 Å and 1 Se at 3.43 Å, where S had 5 Bi at 2.70 to 3.44 Å and 1 Se at 3.45 Å. At a charge of +2, it has 1 S at 2.27 Å and 1 Bi at 2.84 Å, where S had 3 Bi at 2.70 to 2.93 Å (of which 2 Bi are now 3.04 to 3.14 Å away), and lies 0.6 Å off the site, and one S atom has moved 0.8 Å towards the defect's site.", "The remaining notes are on the crystal's structure and ground state.", "The crystal lies 9 meV per atom above another structure of this formula, one built by analogy with a form of Bi₂Te₂S, in space group R-3m.", "The ground state's band edges weren't searched for again with spin–orbit coupling, so its gap with that may be too wide."], "on_the_method": {"known_error": "This sort of defect wasn't checked systematically, but donors' levels deeper than 0.1 eV were 0.4 eV from measured ones on average, and anion vacancies' 0.2 eV."}}, "run_times": {"this_property": ["Our DFT code, r²SCAN DFPT permittivity and Born charges with their ground state (20 atoms, 40 k-points, further k-points of its own for the field's response): 9.6 min on 4 vCPUs (Intel Xeon 6975P-C).", "Our DFT code, RPA@r²SCAN dielectric matrix at one q-point with its ground state (20 atoms, 2 k-points, 2,256 empty bands, 100 eV screening cutoff): 1.8 min on 16 vCPUs (AMD EPYC).", "Our DFT code, DD-RSH-CAM single point (20 atoms, 32 k-points): 3.0 min on 32 vCPUs (AMD EPYC).", "Our DFT code, DD-RSH-CAM's screened stand-in single point with band energies (20 atoms, 32 k-points, bands at 4 k-points): 4.1 min on 32 vCPUs (AMD EPYC).", "Our DFT code, r²SCAN single point, 2 runs (20 atoms): 18 s (20 k-points) and 24 s (84 k-points) on 4 vCPUs.", "Our DFT code, r²SCAN single point with band energies, 3 runs (20 atoms, 20 k-points): from 26 s (bands at 24 k-points) to 33 s (bands at 18 k-points) on 4 vCPUs (Intel Xeon), summing to 91 s.", "Our DFT code, HSE06 single point with band energies (20 atoms, 32 k-points, bands at 4 k-points): 3.4 min on 32 vCPUs (AMD EPYC).", "Our DFT code, r²SCAN single point with band energies (20 atoms, 63 k-points, bands at 4 k-points): 36 s on 4 vCPUs (AMD EPYC).", "Our DFT code, r²SCAN DFPT Γ-point phonons, permittivity and Born charges with their ground state (20 atoms, 40 k-points, further k-points of its own for the field's response): 3.8 min on 16 vCPUs (AMD EPYC).", "pydefect, finite-size charge corrections, 15 runs: 2 to 4 s each on 4 vCPUs, summing to 53 s.", "Its runs, timed or not, include those on the perfect crystal, and the semilocal search for the defect's structures."]}}